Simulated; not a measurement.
{"formula": "Cs2CaThTe4", "space_group": "P2/m", "property": "band gap", "method": {"name": "HSE06, without phonons or spin–orbit coupling, but for the values that name the coupling", "program": "dft", "known_error": "In our tests on 150 semiconductors to which it gave 1 to 4 eV, HSE06 missed the measured gap by 0.3 eV on average, and was up to about 1 eV too narrow in ionic ones."}, "notes": ["The change that spin–orbit coupling makes to the gap is from HSE06 made self-consistent with it.", "In our tests on 16 gaps under 4 eV, HSE06 with the coupling was 0.2 eV narrower than measured on average, and it can be 1 eV narrower in an ionic crystal."], "values": {"band_gap_eV": 1.94, "gap_type": "direct", "valence_top_at": "Γ", "conduction_bottom_at": "Γ", "least_direct_gap_eV": 1.94, "band_gap_with_spin_orbit_eV": 1.69, "least_direct_gap_with_spin_orbit_eV": 1.69}, "structure": {"cell": {"a": 7.972, "b": 4.658, "c": 9.248, "beta": 106.9}, "sites": [["Cs", "1a", 0, 0, 0], ["Cs", "1e", 0.5, 0.5, 0], ["Ca", "1f", 0, 0.5, 0.5], ["Th", "1g", 0.5, 0, 0.5], ["Te", "2m", 0.2395, 0, 0.6937], ["Te", "2n", 0.2735, 0.5, 0.3042]], "relaxed_in": "r²SCAN+rVV10", "starting_structure": "a calculated one from the Alexandria database"}, "ground_state": {"method": "r²SCAN+rVV10", "program": "dft", "energy_above_hull_meV_per_atom": 0, "band_gap_eV": 1.65, "band_gap_with_spin_orbit_eV": 1.43, "magnetic_order": "none"}, "run_times": {"this_property": ["HSE06 single point with band energies (8 atoms, 45 k-points, bands at 7 k-points): 17 s on 16 vCPUs (Intel Xeon).", "HSE06 single point (8 atoms, 12 k-points): 9 s on 16 vCPUs (Intel Xeon).", "HSE06+SOC single point (8 atoms, 12 k-points): 54 s on 16 vCPUs (Intel Xeon).", "Together these used 21 vCPU-minutes."]}}